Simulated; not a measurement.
{"formula": "Ag3CuSe2", "space_group": "Ibam", "property": "band gap under pressure", "method": {"name": "r²SCAN, from cells of slightly less and more volume with the shape and atoms relaxed, at 0 K", "program": "dft", "known_error": "In our tests of r²SCAN on nine mostly stiff crystals without moments, the gap's dE/d ln V was on average 1.0 eV from the measured one and its dE/dP 7 meV per GPa, though a soft crystal's error per GPa can be many times that."}, "notes": ["The remaining notes are on the crystal's structure and ground state.", "r²SCAN puts Cu's and Ag's filled d levels too high, so such a compound's gap is typically 0.6 to 1.1 eV too narrow, and can close."], "caution": "Some of these results are doubtful; see the notes after them.", "structure": {"cell": {"a": 4.735, "b": 12.921, "c": 7.988}, "sites": [["Ag", "4a", 0, 0, 0.25], ["Ag", "8g", 0, 0.3359, 0.25], ["Cu", "4d", 0.5, 0, 0], ["Se", "8j", 0.1733, 0.1365, 0]], "relaxed_in": "r²SCAN", "starting_structure": "a calculated one from the Alexandria database"}, "values": {"gap_slope_with_pressure_meV_per_GPa": -245, "gap_slope_with_log_volume_eV": 7.14, "least_direct_gap_slope_with_log_volume_eV": 10.0, "hydrostatic_bulk_modulus_GPa": 29.1}, "ground_state": {"method": "r²SCAN", "program": "dft", "energy_above_hull_meV_per_atom": 44, "band_gap_eV": 0.55, "magnetic_order": "none"}, "notes_on_the_results": {"notes": ["With 2% less and more volume (steps of 0.02 in ln V), and the shape and atoms relaxed, the pressure changes by +0.65 and −0.52 GPa, which is a bulk modulus of 29.1 GPa. Each 1% of volume changes a by 0.92%, b by 0.08% and c by 0.00%.", "The r²SCAN gap changes by −142 meV when squeezed and by +144 meV when stretched, so dE/d ln V is 7.14 eV and dE/dP is −245.0 meV per GPa.", "The least direct gap changes by −196 meV when squeezed and by +205 meV when stretched, so its dE/d ln V is 10.01 eV and its dE/dP is −343.7 meV per GPa.", "Its elastic constants didn't settle whether the structure is mechanically stable, and these results are for it with its symmetry kept.", "The remaining notes are on the crystal's structure and ground state.", "Another structure of this formula, one built by analogy with a form of Ag₃AuSe₂, in space group I4_132, lies 39 meV per atom below the crystal."]}, "run_times": {"this_property": ["r²SCAN relaxation in a fixed cell, 8 runs (12 atoms, 192 k-points): from 5 s (1 step) to 2.2 min (5 steps) on 16 vCPUs, summing to 5.3 min.", "r²SCAN single point with band energies, 3 runs (12 atoms, 96 k-points, bands at 32 k-points): 46 to 47 s each on 4 vCPUs (Intel Xeon), summing to 2.3 min.", "Together these used 94 vCPU-minutes."]}}